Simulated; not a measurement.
{"formula": "BeSnAs2", "space_group": "I-42d", "property": "point defect", "of": {"defect": "Sn on As's site"}, "method": {"name": "DD-RSH-CAM supercell at one k-point, with the atoms held where r²SCAN left them after a search in PBEsol, and corrected for its size", "program": "VASP 6.6.1, with our DFT code for the band gap and the permittivities, our DFT code for the step to the valence-band top, and pydefect 0.10.1 for the correction", "known_error": "This sort of defect wasn't checked systematically, but donors' levels deeper than 0.1 eV were 0.4 eV from measured ones on average, and anion vacancies' 0.2 eV. Any check of this hybrid's levels against measurement, here or in the notes, used r²SCAN's step from the supercell's highest filled level to the valence-band top. None was repeated with the hybrid's own step, which is used here. That step is calculated in our DFT code, and is taken to be the same in VASP."}, "notes": ["Charges from +3 to −1 were calculated, in a supercell of 48 atoms whose images lie 10.5 Å apart. There, at one mean-value k-point, away from Γ, VASP relaxed 13 defect structures with PBEsol, and then, with r²SCAN, the best at each charge that the defect held. A relaxation stops, often at its first step in the second functional, once it is predicted to gain under 4 meV more in the first or 8 meV in the second, and that gain is counted. One that runs out of steps may have up to 50 meV left. The size correction (after Kumagai and Oba) uses a static permittivity of 13.2 to 13.3 by axis.", "Only the nearest neighbours are listed, so longer bonds may be left out.", "The remaining notes are on the crystal's structure and ground state.", "With spin–orbit coupling a gap in r²SCAN is usually too narrow, so it needn't be nearer the real one than the gap without."], "caution": "Some of these results are doubtful; see the notes after them.", "values": {"host_band_gap_eV": 1.33, "stable_charges": [1, 0, -1], "transition_levels": [{"charges": "+1/0", "above_valence_band_eV": 0.1, "below_conduction_band_eV": 1.23}, {"charges": "0/-1", "above_valence_band_eV": 0.53, "below_conduction_band_eV": 0.8}]}, "structure": {"cell": {"a": 5.613, "c": 11.295}, "sites": [["Be", "4a", 0, 0, 0], ["Sn", "4b", 0, 0, 0.5], ["As", "8d", 0.1974, 0.25, 0.125]], "relaxed_in": "r²SCAN", "starting_structure": "a calculated one from the Materials Project"}, "ground_state": {"method": "r²SCAN", "program": "our DFT code", "energy_above_hull_meV_per_atom": 0, "magnetic_order": "none"}, "notes_on_the_results": {"notes": ["VASP then ran DD-RSH-CAM on three of the defect's structures and on the perfect cell, with the atoms held. Those are the states that were stable in r²SCAN or might become so, and the hybrid hasn't tested any other charge. The valence-band top is the perfect cell's highest level, moved by DD-RSH-CAM's own step from its k-point to the true top, and the gap of 1.3 eV is DD-RSH-CAM's by our DFT code. These values leave out spin–orbit coupling, which narrows the ground state's gap by 0.11 eV. The step from the perfect cell's highest filled level to the valence-band top is 0.61 eV, by two DD-RSH-CAM runs in our DFT code on r²SCAN's structures: the perfect supercell at its one k-point, and the crystal's own cell on a k-mesh. Having only one k-point shifts that level, usually downwards through the exact exchange, and counting the step from it cancels that error. DD-RSH-CAM's share of exact exchange falls from 100% at short range to 9% at long range, which is the inverse of the crystal's electronic permittivity, and is half way between at 0.4 Å.", "As the Fermi level rises through the gap, the defect's charge goes from +1 to 0, then −1. (+1/0) lies 0.10 eV above the valence-band top and 1.23 eV below the conduction-band bottom. (0/−1) lies 0.53 eV above the valence-band top and 0.80 eV below the conduction-band bottom.", "Counting from the valence-band top, the study from r²SCAN's energies, in HSE06's gap of 1.3 eV, has (+1/0) at 0.06 eV; (0/−1) at 0.52 eV. That puts (+1/0) 1.27 eV and (0/−1) 0.82 eV below HSE06's conduction-band bottom.", "At a charge of −1, it has 2 Be at 2.39 Å and 2 Sn at 2.74 Å, where As had 2 Be at 2.28 Å and 2 Sn at 2.62 Å. At a charge of 0, with one unpaired electron and 37% of the atoms' spin on one Sn, it has 2 Be at 2.45 to 2.52 Å and 2 Sn at 2.76 Å, where As had 2 Be at 2.28 Å and 2 Sn at 2.62 Å. At a charge of +1, it has 2 Be at 2.45 to 2.77 Å and 2 Sn at 2.77 to 2.81 Å, where As had 2 Be at 2.28 Å and 2 Sn at 2.62 Å.", "Not every starting structure settled in the search for a distortion that traps a hole at a charge of −1, so a lower state at a charge of 0 may have been missed.", "The level (+1/0) lies so near the valence-band top that the charge +1 may not be stable.", "The remaining notes are on the crystal's structure and ground state.", "At its size, the gap in r²SCAN is typically 20 to 40% too narrow, by our tests, and can be under half the real one."]}, "run_times": {"this_property": ["Our DFT code, r²SCAN DFPT permittivity and Born charges with their ground state (8 atoms, 147 k-points, 8×8×8 k-mesh for the density and further k-points of its own for the field's response): 7.1 min on 4 vCPUs (Intel Xeon Platinum 8488C).", "Our DFT code, RPA@r²SCAN dielectric matrix at one q-point with its ground state (8 atoms, 4 k-points, 742 empty bands, 150 eV screening cutoff): 17 s on 16 vCPUs (AMD EPYC).", "Our DFT code, DD-RSH-CAM single point (8 atoms, 75 k-points): 29 s on 16 vCPUs (AMD EPYC).", "Our DFT code, DD-RSH-CAM's screened stand-in single point with band energies, 2 runs (8 atoms, 75 k-points, bands at 1 k-point): 35 to 43 s each on 16 vCPUs (AMD EPYC).", "Our DFT code, r²SCAN single point (8 atoms, 75 k-points): 9 s on 4 vCPUs (Intel Xeon Platinum 8375C).", "Our DFT code, HSE06 single point with band energies, 2 runs (8 atoms, 75 k-points, bands at 1 k-point): 29 s each on 16 vCPUs.", "Our DFT code, r²SCAN single point with band energies (8 atoms, 5×5×5 k-mesh, bands at 4 k-points): 6 s on 4 vCPUs (AMD EPYC).", "Our DFT code, r²SCAN DFPT Γ-point phonons, permittivity and Born charges with their ground state (8 atoms, 147 k-points, 8×8×8 k-mesh for the density and further k-points of its own for the field's response): 5.8 min on 4 vCPUs (Intel Xeon Platinum 8375C).", "pydefect, finite-size charge corrections, 16 runs: 2 to 3 s each on 4 vCPUs (AMD EPYC), summing to 34 s.", "Our DFT code, DD-RSH-CAM single point of the perfect supercell for the step to the valence-band top (48 atoms, 1 k-point): 22 s on 16 vCPUs (Intel Xeon).", "Our DFT code, DD-RSH-CAM single point with band edges for the step to the valence-band top (8 atoms, 125 k-points): 23 s on 16 vCPUs (Intel Xeon).", "Its runs, timed or not, include those on the perfect crystal, and the semilocal search for the defect's structures."]}}